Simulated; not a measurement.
{"formula": "FeCr2O4", "space_group": "Cmcm", "property": "electronic permittivity and Born charges", "method": {"name": "HSE06 perturbation theory, with the ions held, on the structure from r²SCAN+U (U = 2.5 eV on Fe and 1 eV on Cr), in its magnetic order", "program": "dft", "known_error": "In our tests of HSE06 on 15 magnetic insulators, beside four in which it gave no value or didn't finish, the electronic permittivity was typically 6% from the measured one, and no crystal's mean error was much over 10%, except in two compounds of Eu, whose values were 20 and 51% too high."}, "notes": ["The indices and the reflectance, at normal incidence, hold well below the gap and above the vibrations, and the polarisability is by Clausius and Mossotti's relation. A single permittivity is a mean over directions, and the single index and the reflectance follow from the mean electronic permittivity. The principal indices are listed lowest first, and the birefringence is their spread.", "Tensors have x along a and y in the plane of a and b, and a Born tensor is that of the atom at its site's listed position, with a row for each direction of the field. An element's sites are numbered in the structure's order.", "The remaining notes are on the crystal's structure and ground state.", "A real form can lie above another if it is made at high pressure or temperature. DFT can also misrank two forms, as r²SCAN puts rutile above anatase, and hcp Co above bcc.", "In our tests on oxides, the gap in r²SCAN with a U missed measured ones by 0.5 eV on average, and was about as often too wide as too narrow.", "r²SCAN+U can choose the wrong magnetic order, or give one to a crystal that really has none."], "caution": "Some of these results are doubtful; see the notes after them.", "values": {"electronic_permittivity": 5.39, "refractive_index": 2.32, "principal_refractive_indices": [2.286, 2.321, 2.355], "birefringence": 0.069, "reflectance_below_the_gap": 0.158, "electronic_polarisability_Å3_per_formula_unit": 9.51, "electronic_permittivity_tensor": [[5.39, 0, 0], [0, 5.55, 0], [0, 0, 5.22]], "born_charges_e": [{"site": "Fe", "mean": 2.53, "tensor": [[2.5, 0, 0], [0, 2.48, 0], [0, 0, 2.61]]}, {"site": "Cr", "mean": 3.42, "tensor": [[3.56, 0, 0], [0, 3.46, 0.32], [0, 0.28, 3.26]]}, {"site": "O1", "mean": -2.54, "tensor": [[-3.16, 0, 0], [0, -2.69, 0.72], [0, 0.61, -1.76]]}, {"site": "O2", "mean": -2.32, "tensor": [[-1.4, 0, 0], [0, -2.38, 0], [0, 0, -3.18]]}, {"site": "O3", "mean": -2.26, "tensor": [[-2.53, 0, 0], [0, -2.16, 0.04], [0, 0.03, -2.09]]}]}, "measured": ["Measured on FeCr2O4 (chromite, Fd-3m): refractive index 2.16 (at 589 nm).", "Measured on FeCr2O4 (chromite, Fd-3m): refractive index 2.1 (at 589 nm)."], "structure": {"cell": {"a": 2.906, "b": 9.5, "c": 9.72}, "sites": [["Fe", "4c", 0, 0.1163, 0.25], ["Cr", "8f", 0, 0.3684, 0.0714], ["O", "4a", 0, 0, 0], ["O", "4c", 0, 0.4619, 0.25], ["O", "8f", 0, 0.2682, 0.6113]], "relaxed_in": "r²SCAN+U (U = 2.5 eV on Fe and 1 eV on Cr)", "starting_structure": "a calculated one from the Materials Project"}, "ground_state": {"method": "r²SCAN+U", "program": "dft", "energy_above_hull_meV_per_atom": 117, "magnetic_order": "antiferromagnetic"}, "notes_on_the_results": {"notes": ["The structure's stability wasn't tested in HSE06. In r²SCAN+U a vibration at Γ is imaginary, at 39i cm⁻¹.", "The remaining notes are on the crystal's structure and ground state.", "The crystal lies 117 meV per atom above another structure of this formula, in space group I4_1/amd."]}, "run_times": {"this_property": ["HSE06 single point (28 atoms, 20 k-points, spin-polarised): 8.5 min on 16 vCPUs (AMD EPYC).", "HSE06 DFPT permittivity and Born charges with their ground state (28 atoms, 20 k-points, further k-points of its own for the field's response, spin-polarised): 4.3 min on 32 vCPUs (AMD EPYC).", "Together these used 4.6 vCPU-hours."]}}